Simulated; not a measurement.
{"formula": "LaMg3", "space_group": "Fm-3m", "property": "phonon-limited electrical resistivity", "method": {"name": "Harmonic phonons and their coupling to the electrons by linear response in r²SCAN, without spin–orbit coupling, and then the Boltzmann equation, whose result our own script scales to the converged plasma energy", "program": "dft", "known_error": "In our tests it gave 0.35 to 1.6 times the measured resistivities of 37 compounds, and typically 0.85 times."}, "notes": ["The mesh of phonons stands for a supercell 13 Å wide. The electrons' smearing of 0.4 eV, with which the phonons were calculated, can hide a weak charge-density wave. For the sums over the Fermi surface, the phonons and their coupling were interpolated onto a much denser mesh.", "The wire is a square one along an edge of the cubic cell, whose walls scatter every electron diffusely. Wires in other directions may differ: in our two tests on cubic metals, they gave up to 7% more in NiAl, and about twice as much in ReO₃.", "In our tests on 20 superconductors, λ in r²SCAN was typically 1.5 times the value inferred from experiment."], "caution": "Some of these results are doubtful; see the notes after them.", "structure": {"cell": {"a": 7.501}, "sites": [["La", "4a", 0, 0, 0], ["Mg", "4b", 0.5, 0.5, 0.5], ["Mg", "8c", 0.25, 0.25, 0.25]], "relaxed_in": "r²SCAN", "starting_structure": "a measured one from the Crystallography Open Database"}, "values": {"resistivity_300K_microohm_cm": 20, "resistivity_rise_300K_percent_per_K": 0.36, "resistivity_77K_microohm_cm": 3.5, "resistivity_of_8nm_wire_along_best_of_three_axes_300K_microohm_cm": 38, "current_weighted_mean_free_path_300K_nm": 9.0, "drude_lifetime_300K_fs": 14, "electronic_thermal_conductivity_by_wiedemann_franz_300K_W_per_m_K": 37, "plasma_energy_eV": 4.1, "root_mean_square_fermi_speed_1e6_m_per_s": 0.61, "states_of_both_spins_at_fermi_level_per_eV_per_atom": 0.47, "electron_phonon_coupling_lambda": 0.29, "transport_electron_phonon_coupling": 0.3, "phonon_energy_below_which_half_of_the_transport_coupling_lies_meV": 10, "phonon_energy_below_which_half_of_the_resistivity_at_77K_lies_meV": 9.1}, "ground_state": {"method": "r²SCAN", "program": "dft", "energy_above_hull_meV_per_atom": 0, "magnetic_order": "none"}, "notes_on_the_results": {"notes": ["In μΩ cm, the resistivity is 1207 times the transport coupling, λ_tr, over the square of the plasma energy in eV, times 0.96 for how fully 300 K excites the phonons, and times 0.99 for the rest: the current favours the states that scatter least, and the bands change within kT of the Fermi level. The rise with temperature and the value at 77 K are by Ziman's formula, which at 77 K lay 10 to 80% above the full Boltzmann equation in our tests.", "The mean free path isn't scaled to the converged plasma energy, and its convergence with the mesh for the Fermi surface wasn't checked. With an eighth of the points on the mesh for the Fermi surface, the resistivity comes out within 1%, and the wire's differs by under 1%. The full mesh's density of states is within 3% of the converged one. The phonons' own mesh wasn't refined. At q = (0.5, 0.5, 0.5) in the reciprocal axes of the cell that is given, where a distortion would double the primitive cell, the phonons are merely interpolated, so an instability there could be missed.", "The remaining notes are on the crystal's structure and ground state.", "Learned potentials relaxed some other structures of this formula and put them higher, and DFT didn't calculate them, so one may still be lower."]}, "run_times": {"this_property": ["r²SCAN single point (4 atoms, 5×5×5 k-mesh): 4 s on 4 vCPUs (AMD EPYC).", "r²SCAN relaxation, 2 runs (4 atoms, 2 steps): 5 s (7×7×7 k-mesh) and 6 s (2,000 k-points) on 4 vCPUs (AMD EPYC).", "r²SCAN DFPT electron–phonon coupling with its ground state, Boltzmann resistivity and Eliashberg equations (4 atoms, 432 k-points, 16-point q-mesh, 8,192-point fine k- and q-mesh): 7.2 min on 16 vCPUs (AMD EPYC).", "Together these used 1.9 vCPU-hours."]}}